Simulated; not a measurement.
{"formula": "AgTiO(AsO4)", "space_group": "C2/c", "property": "Seebeck coefficient against doping and temperature", "of": {"carriers": "electrons"}, "method": {"name": "Boltzmann equation at a constant relaxation time, on HSE06's bands with spin–orbit coupling, as our own script fitted them to its levels and r²SCAN's", "program": "The DFT code and BoltzTraP2 26.3.1", "known_error": "In our only tests with gaps over 1 eV in r²SCAN, on three oxides and TiCoSb, whose gaps reach 2.2 eV, it fell short of all 14 measured coefficients, typically by a third."}, "notes": ["BoltzTraP2 interpolated the bands from 208 k-points that symmetry leaves distinct, and misses further points near the edges by about 1 meV.", "Each mass is that of one parabolic band with as many electrons and the same conductivity or Seebeck coefficient.", "The values without an axis are for grains of all orientations side by side. In so low a symmetry the axes are the conductivity's principal ones, which are found anew at each doping and temperature.", "While one sign of carrier conducts, the coefficient depends on how the relaxation time changes with energy, and not on its length. The second set of values has scattering in proportion to the density of states, which in doped crystals missed measurements by more, nearly always falling short, and sometimes had the wrong sign.", "Doping only moves the Fermi level in the static crystal's bands, which is crude at 10²¹ per cm³. Phonon drag and polarons are left out, and whether the crystal can be so doped or so heated isn't calculated.", "The remaining notes are on the crystal's structure and ground state.", "r²SCAN puts Cu's and Ag's filled d levels too high, so such a compound's gap is typically 0.8 to 1.5 eV too narrow, and can close."], "caution": "Some of these results are doubtful; see the notes after them.", "values": {"net_doping_per_cm3": [1e+18, 1e+19, 1e+20, 1e+21], "seebeck_coefficient_microvolt_per_K": {"300 K": [-537, -342, -173, -79], "600 K": [-674, -477, -288, -133], "900 K": [-744, -546, -350, -172]}, "seebeck_coefficient_with_scattering_by_density_of_states_microvolt_per_K": {"300 K": [-455, -260, -89, -24], "600 K": [-569, -372, -185, -67], "900 K": [-646, -448, -256, -102]}, "seebeck_coefficient_by_axis_microvolt_per_K": {"best conducting": {"300 K": [-549, -354, -186, -89], "600 K": [-691, -494, -304, -142], "900 K": [-755, -557, -361, -178]}, "second": {"300 K": [-512, -317, -146, -36], "600 K": [-625, -427, -237, -81], "900 K": [-696, -498, -304, -137]}, "third": {"300 K": [-512, -316, -141, -35], "600 K": [-620, -422, -232, -79], "900 K": [-693, -495, -301, -138]}}, "conductivity_over_relaxation_time_1e18_per_ohm_m_s": {"300 K": [0.024, 0.24, 2.2, 17], "600 K": [0.019, 0.19, 1.9, 15], "900 K": [0.016, 0.16, 1.6, 14]}, "conductivity_over_relaxation_time_by_axis_1e18_per_ohm_m_s": {"best conducting": {"300 K": [0.049, 0.49, 4.7, 42], "600 K": [0.044, 0.44, 4.3, 39], "900 K": [0.039, 0.38, 3.8, 35]}, "second": {"300 K": [0.014, 0.14, 1.2, 5.5], "600 K": [0.0083, 0.082, 0.75, 4.3], "900 K": [0.0054, 0.054, 0.51, 3.6]}, "third": {"300 K": [0.01, 0.098, 0.82, 3.3], "600 K": [0.0057, 0.056, 0.51, 2.7], "900 K": [0.0036, 0.036, 0.34, 2.3]}}, "fermi_level_above_the_conduction_band_bottom_eV": {"300 K": [-0.09, -0.03, 0.04, 0.17], "600 K": [-0.26, -0.14, -0.02, 0.15], "900 K": [-0.46, -0.28, -0.1, 0.11]}, "conductivity_mass_in_electron_masses": {"300 K": [1.2, 1.2, 1.3, 1.7], "600 K": [1.5, 1.5, 1.5, 1.8], "900 K": [1.8, 1.8, 1.8, 2.1]}, "seebeck_mass_in_electron_masses": {"300 K": [1.4, 1.4, 1.6, 2.8], "600 K": [2.0, 2.0, 2.1, 2.6], "900 K": [2.3, 2.3, 2.4, 2.5]}, "highest_power_factor_over_relaxation_time_1e10_W_per_m_K2_s": {"300 K": 11, "600 K": 27, "900 K": 40}, "doping_at_that_power_factor_per_cm3": {"300 K": 8e+20, "600 K": 9e+20, "900 K": 1e+21}, "seebeck_coefficient_at_that_power_factor_microvolt_per_K": {"300 K": -88, "600 K": -140, "900 K": -172}, "with_a_coefficient_of_at_least_100_microvolt_per_K": {"highest_power_factor_over_relaxation_time_1e10_W_per_m_K2_s": {"300 K": 10}, "doping_at_that_power_factor_per_cm3": {"300 K": 5e+20}, "seebeck_coefficient_at_that_power_factor_microvolt_per_K": {"300 K": -101}}, "gap_of_these_bands_eV": 3.03}, "structure": {"cell": {"a": 6.789, "b": 8.902, "c": 7.179, "beta": 114.47}, "sites": [["Ag", "4e", 0, 0.3252, 0.25], ["Ti", "4a", 0, 0, 0], ["As", "4e", 0, 0.6833, 0.25], ["O", "4e", 0, 0.0583, 0.25], ["O", "8f", 0.0988, 0.2092, 0.6133], ["O", "8f", 0.1924, 0.431, 0.914]], "relaxed_in": "r²SCAN", "starting_structure": "a calculated one from the Alexandria database"}, "ground_state": {"method": "r²SCAN", "program": "dft", "energy_above_hull_meV_per_atom": 4, "magnetic_order": "none"}, "notes_on_the_results": {"notes": ["The bands are r²SCAN's, corrected by a fit to HSE06's own levels at 52 k-points. Near the edges the fit misses a point that is left out of it by about 10 meV, on average.", "The bands have a gap of 3.03 eV, against a gap of 1.75 eV in r²SCAN with spin–orbit coupling.", "Within 0.3 eV of their bottom, the conduction bands have minima at Γ (one valley).", "The highest power factor is sought among the dopings of 10¹⁷ to 10²¹ per cm³ that give the coefficient the carriers' own sign, and leave the Fermi level within 0.5 eV of the gap. At 900 K it is still rising at one of those limits. At 300 K its coefficient is under 100 μV/K in size, so the carriers' own conduction of heat would leave a poor thermoelectric."]}, "run_times": {"this_property": ["r²SCAN+SOC single point with band energies, 6 runs (16 atoms, 48 k-points): from 9 s (bands at 10 k-points) to 27 s (bands at 72 k-points) on 16 vCPUs, summing to 1.9 min.", "Gaussian-process model of a hybrid's correction to the bands, 4 runs: 1 to 2 s each on 4 vCPUs (AMD EPYC), summing to 7 s.", "HSE06+SOC single point with band energies, 4 runs (16 atoms, 3×3×3 k-mesh, light settings): from 86 s to 1.7 min (both of those: bands at 9 k-points) on 16 vCPUs (AMD EPYC), summing to 6.1 min.", "BoltzTraP2, band interpolation and Boltzmann transport (16 atoms, 12 bands, 208 irreducible k-points): 6 s on 4 vCPUs (AMD EPYC).", "BoltzTraP2, band interpolation and search for valleys (16 atoms, 12 bands, 208 irreducible k-points): 3 s on 4 vCPUs (AMD EPYC).", "Together these used 2.2 vCPU-hours."]}}